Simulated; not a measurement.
{"formula": "Zr3Co4Ga2", "space_group": "C2/m", "property": "Bader charges", "method": {"name": "r²SCAN, with Bader's analysis of the density", "program": "our DFT code", "known_error": "In our tests on over 100 crystals, our DFT code's and VASP's mean charges of an element differed by 0.01 e in the median, and by about 0.3 e at most, in perchlorates, where our DFT code's match a calculation with all the electrons."}, "notes": ["Sites are numbered by element in the order of the structure's list, and are given only where an element's atoms differ by 0.05 e or more.", "A Bader charge is not an oxidation state: in a salt it's usually smaller, and in an alloy it also counts how the atoms share the space.", "Our own script averages the atoms' charges, and gives any maximum of the density on a bond between two like atoms of a non-metal or metalloid to those atoms.", "Electrons between the atoms, as in an electride, count as an atom's unless the density has a maximum there.", "The remaining notes are on the crystal's structure and ground state.", "r²SCAN puts the magnetic metals Cr, Fe and Co too low in energy beside many of their compounds, so one that has been made can seem unstable, most of all where that element is among its competing phases.", "r²SCAN can give a metal moments that are too large, or that the real one lacks, and can choose the wrong order."], "structure": {"cell": {"a": 9.029, "b": 4.045, "c": 7.711, "beta": 95.74}, "sites": [["Zr", "2a", 0, 0, 0], ["Zr", "4i", 0.3702, 0, 0.6227], ["Co", "4i", 0.075, 0, 0.6244], ["Co", "4i", 0.27, 0, 0.9146], ["Ga", "4i", 0.3228, 0, 0.2261]], "relaxed_in": "r²SCAN", "starting_structure": "a calculated one from the Alexandria database"}, "values": {"mean_charges_e": {"Zr": 1.45, "Co": -0.93, "Ga": -0.31}, "charges_of_unlike_sites_e": {"Zr1": 1.53, "Zr2": 1.42, "Co1": -1.03, "Co2": -0.84}, "mean_basin_volumes_Å3": {"Zr": 14.9, "Co": 15.9, "Ga": 15.9}}, "ground_state": {"method": "r²SCAN", "program": "our DFT code", "energy_above_hull_meV_per_atom": 147, "magnetic_order": "antiferromagnetic"}, "run_times": {"this_property": ["Our DFT code, r²SCAN single point with Bader charges (18 atoms, 384 k-points, spin-polarised): 78 s on 16 vCPUs (AMD EPYC)."]}}